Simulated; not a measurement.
{"formula": "Ba3BiRuIrO9", "space_group": "Cc", "property": "Mössbauer parameters", "of": {"nucleus": "99Ru"}, "method": {"name": "r²SCAN", "program": "dft", "known_error": "In our tests its isomer shifts missed 11 measured ones by 0.06 mm/s on average, of a range of 1.9."}, "notes": ["The parameters are for atoms at rest. Velocities are for the γ ray of 89.4 keV. The coupling is eQVzz, for the excited level's tabulated quadrupole moment Q of +231 mb (Stone, IAEA, INDC(NDS)-0833, 2021).", "The hyperfine field rests on the calculated magnetic order, leaves out its orbital and dipolar parts, which can be as large, and isn't given as a value. In our tests on two oxides, with parallel spins, it was 0.9 and 2.9 times the measured one.", "The isomer shift is against Ru metal, from the density at the nucleus by a straight line that is fitted to the measured shifts of 11 sites. Four of those are complex ions, which we calculated in salts of our own choice. We haven't compared this nucleus's calculated couplings with measured ones.", "Spin–orbit coupling is left out, which can move the gradients at and beside Bi and Ir. In our tests it moved some heavy elements' by next to nothing, and Bi's in Bi₂Se₃ by over half.", "The gradients are those of the magnetic state, whose order, uneven filling of the orbitals or slight distortion can give a site a gradient or an asymmetry that the structure's symmetry forbids.", "The gradient at Ru depends on how its open d shell is filled, which spin–orbit coupling, left out here, can change. In our tests on four salts of Fe with nearly degenerate d orbitals, the splittings were mostly 1.6 to 3 times too large.", "A range runs over a site's atoms, which the magnetic state makes differ.", "The remaining notes are on the crystal's structure and ground state.", "The magnetic orders were compared without spin–orbit coupling, which is strong on Ru, and can change which is lowest.", "r²SCAN can choose the wrong magnetic order, or give one to a crystal that really has none."], "caution": "The crystal's structure or ground state is in some doubt; see the notes after the results.", "values": {"sites": {"Ru": {"isomer_shift_mm_per_s": 0.0, "quadrupole_coupling_mm_per_s": 0.16, "Vzz_1e21_V_per_m2": 2.08, "asymmetry": {"from": 0.63, "to": 0.75}, "contact_hyperfine_field_T": null}}}, "structure": {"cell": {"a": 5.957, "b": 10.276, "c": 14.764, "beta": 91.84}, "sites": [["Ba", "4a", 0, 0.0054, 0], ["Ba", "4a", 0.0025, 0.3323, 0.3447], ["Ba", "4a", 0.4892, 0.1651, 0.1525], ["Bi", "4a", 0.4943, 0.4992, 0.2481], ["Ru", "4a", 0.0117, 0.3349, 0.9165], ["Ir", "4a", 0.4823, 0.1657, 0.5851], ["O", "4a", 0.0329, 0.1764, 0.8482], ["O", "4a", 0.1915, 0.4062, 0.1798], ["O", "4a", 0.2254, 0.0921, 0.6513], ["O", "4a", 0.2325, 0.2607, 0.0105], ["O", "4a", 0.2635, 0.2401, 0.4894], ["O", "4a", 0.2613, 0.4087, 0.8544], ["O", "4a", 0.3032, 0.0908, 0.3295], ["O", "4a", 0.4608, 0.3273, 0.6594], ["O", "4a", 0.4993, 0.0081, 0.4999]], "relaxed_in": "r²SCAN", "starting_structure": "a calculated one from the Materials Project"}, "ground_state": {"method": "r²SCAN", "program": "dft", "energy_above_hull_meV_per_atom": 11, "magnetic_order": "antiferromagnetic"}, "notes_on_the_results": {"notes": ["At Ru the calculation gives a contact hyperfine field of size 35.8 T.", "By Löwdin's projections, Ru's d orbitals hold 6.09 electrons, and dxy + dx²−y² − (dxz + dyz)/2 − dz² is +0.03, with z along the axis of Vzz. These counts move charge from anions to cations, so they compare only between sites with like neighbours, and to about 0.03 electron. A positive imbalance makes Vzz more positive, but uneven p orbitals, which aren't counted, often outweigh it.", "The remaining notes are on the crystal's structure and ground state.", "The ground state's band edges weren't searched for again with spin–orbit coupling, so its gap with that may be too wide.", "Without a U, the gap in r²SCAN of a compound with moments on an open d shell can be several times too narrow."]}, "run_times": {"this_property": ["r²SCAN single point with electric field gradients (60 atoms, 48 k-points, spin-polarised): 9.8 min on 16 vCPUs (AMD EPYC).", "r²SCAN single point (60 atoms, 48 k-points, spin-polarised): 14 min on 16 vCPUs (AMD EPYC).", "Together these used 6.2 vCPU-hours."]}}